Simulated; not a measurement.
{"subject": "Diffusion of Sn in place of Ni, with one Ni vacancy, along the (101) twin boundary of NiSi (MnP type)", "series": ["Vacancies, alone or with a guest, diffusing along the (101) twin boundary of NiSi (MnP type), in which the moving element changes", "Diffusion of Sn in place of Ni, with one Ni vacancy, along grain boundaries of NiSi (MnP type), in which the boundary changes"], "method": "Plane-wave PAW r²SCAN, at a cutoff of 480 eV, with no spin–orbit coupling, zero-point energy, tunnelling or entropy. The periodic cell has 224 sites and one defect, 10.1 Å from its images. Its size is fixed, as are the atoms at its second boundary, 13.3 Å away. The perfect crystal's cell has 96 sites, and meshes that are about as dense. A learned potential proposed the defect's forms and the hops between them, some of several atoms at once, within about 4.5 Å of the boundary. An optimiser of ours then relaxed on r²SCAN's forces the forms that might be lowest, and the forms and saddles of the lowest routes, aiming at 0.03 eV/Å, on 4 k-points and with a Gaussian smearing of 0.25 eV. Those runs had no spin. It passed by those of the host's hops that the potential, corrected by the case's DFT results, put about 0.3 eV or more under their route's top. Hops in which atoms pass from site to site in a ring round the cell, or that take an antisite about half its width from the rest of the defect, were left out. Each relaxed hop was traced from end to end, in steps that move no atom by more than about 1 Å, so a short one may have no points but its ends and its top. No frequencies were calculated. Each energy is a single point on 21 k-points, with a search for lower electronic states, extrapolated from a smearing of 0.15 eV. There the program solves a few k-points and interpolates to the rest, and the search's trials take a coarser mesh. The other methods are such single points on r²SCAN's deciding structures, on 21 k-points, scaled to their own volume of NiSi: PBEsol (360 eV, lengths × 0.9978) and RPBE (360 eV, lengths × 1.0162). Lengths, charges and moments are r²SCAN's. A route is a chain of hops that carries Sn on without end, at least partly along the named direction, and its migration barrier is its highest point over that defect's lowest form. A guest and its vacancy or extra atom travel together, within about half the cell's width, so routes on which they part are left out. Of the host's atoms only Ni was sent from site to site, so forms and routes with antisites weren't sought, though any that turned up count. They could raise or lower the barrier. Each migration barrier counts from the lowest state in its own cell, so where the boundary binds the mover it can have a higher one than the crystal and still carry more.", "known_errors": "In random cases without a gap, a second search, twice as hard and on another potential, changed the easiest direction's value by 0.03 eV on average (2% of the mean value), and by over 0.1 eV in 4 of 32, and the other direction's by 0.02 eV on average (1% of the mean value), and by over 0.1 eV in 3 of 32. In tests, mostly of metals' grain boundaries, a new search in a cell of about twice the area changed the easiest direction's value by 0.15 eV on average (8% of the mean value), and by over 0.1 eV in 7 of 12, and the other direction's by 0.13 eV on average (6% of the mean value), and by over 0.1 eV in 3 of 11. One ordered boundary or interface at 0 K isn't a real one, which is more disordered and has many routes. ", "lab_check": "Too few measurements could be compared to pass or fail our migration barriers in conducting compounds. The mean error of r²SCAN was 1.56 eV for 3 loosely measured activation energies of guests in films of TiN (205% of their size, with all of ours too high). Such measurements disagree widely, and a film may have open gaps between its grains.", "clean_boundary": {"method": "r²SCAN", "crystal": "MnP type", "disorientation_deg": 85.01, "energy_J_m2": 0.573, "excess_volume_A": 0.15, "roomiest_hole_radius_A": 2.06, "roomiest_hole_radius_in_the_bulk_A": 1.93, "repeat_in_coincidence_cells": 2, "found_by": "A search of 978 trials on interatomic potentials, ranked by the learned PET-MAD, varied the grains' slide, the boundary's number of atoms and its repeat, at the crystal's composition. r²SCAN relaxed the lowest candidates, and this is the lowest of those that ended soundly, or the simplest that ties with it."}, "doubts": ["At the boundary a lone Ni vacancy's lowest route passes through antisites in r²SCAN. Those weren't sought systematically beside the guest, so the guest's barrier may be too high, and its values don't compare with that vacancy's.", "Some of these results are doubtful; see the notes after them."], "in_the_perfect_crystal": [{"defect": "Sn in place of Ni, with one Ni vacancy", "searched": {"PET-MAD": {"starts": 44, "forms": 31, "paths": 132}, "r²SCAN": {"forms": 4, "paths": 3, "further_tops_looked_at": 1}}, "forms": [{"form": "A", "Sn": {"neighbours_A": {"Ni": [2.42, 2.44, 2.47, 2.65], "Si": [2.78, 2.86, 2.99, 3.0, 3.01]}, "next_atom_beyond_those_A": 3.06, "Voronoi_volume_A3": 16.5, "from_the_nearest_Ni_site_A": 1.79, "Bader_charge_e": 0.56}, "antisites": ["Si on Ni, 4.2 Å from the empty site", "Sn on Si, 2.3 Å from the empty site"], "element_of_the_empty_site": "Ni", "emptiest_Ni_site_before_it_was_emptied": {"neighbours_A": {"Si": [2.26, 2.31, 2.31, 2.36, 2.39, 2.39], "Ni": [2.64, 2.64, 2.69, 2.69]}, "next_atom_beyond_those_A": 3.34, "Voronoi_volume_A3": 11.5}, "nearest_atom_to_that_site_now_A": 0.1, "Sn_to_that_A": 2.68, "host_atoms_well_off_their_sites": 1, "over_the_lowest_form_eV": {"r²SCAN": 0.0}}, {"form": "B", "Sn": {"neighbours_A": {"Si": [2.55, 2.58, 2.59, 2.6, 2.65, 2.74], "Ni": [2.63, 2.65, 2.65]}, "next_atom_beyond_those_A": 3.34, "Voronoi_volume_A3": 15.3, "from_the_nearest_Ni_site_A": 0.07, "Bader_charge_e": 0.32}, "emptiest_Ni_site_before_it_was_emptied": {"neighbours_A": {"Si": [2.26, 2.31, 2.31, 2.36, 2.39, 2.39], "Ni": [2.64, 2.64, 2.69, 2.69]}, "next_atom_beyond_those_A": 3.34, "Voronoi_volume_A3": 11.5}, "nearest_atom_to_that_site_now_A": 2.2, "Sn_to_that_A": 2.62, "over_the_lowest_form_eV": {"r²SCAN": 0.79}}, {"form": "C", "Sn": {"neighbours_A": {"Si": [2.56, 2.56, 2.59, 2.61, 2.71, 2.73], "Ni": [2.62, 2.62, 2.67, 2.84]}, "next_atom_beyond_those_A": 3.57, "Voronoi_volume_A3": 14.6, "from_the_nearest_Ni_site_A": 0.16, "Bader_charge_e": 0.32}, "emptiest_Ni_site_before_it_was_emptied": {"neighbours_A": {"Si": [2.26, 2.31, 2.31, 2.36, 2.39, 2.39], "Ni": [2.64, 2.64, 2.69, 2.69]}, "next_atom_beyond_those_A": 3.34, "Voronoi_volume_A3": 11.5}, "nearest_atom_to_that_site_now_A": 2.09, "Sn_to_that_A": 3.2, "over_the_lowest_form_eV": {"r²SCAN": 0.83}}, {"form": "D", "Sn": {"neighbours_A": {"Ni": [2.37, 2.6, 2.6], "Si": [2.5, 2.59]}, "next_atom_beyond_those_A": 2.93, "Voronoi_volume_A3": 17.1, "from_the_nearest_Ni_site_A": 1.89, "Bader_charge_e": 0.57}, "emptiest_Ni_site_before_it_was_emptied": {"neighbours_A": {"Si": [2.26, 2.31, 2.31, 2.36, 2.39, 2.39], "Ni": [2.64, 2.64, 2.69, 2.69]}, "next_atom_beyond_those_A": 3.34, "Voronoi_volume_A3": 11.5}, "nearest_atom_to_that_site_now_A": 1.89, "Sn_to_that_A": 1.89, "host_atoms_well_off_their_sites": 1, "over_the_lowest_form_eV": {"r²SCAN": 2.15}}], "main_hops": [{"hop": 1, "between_forms": ["C", "D"], "atoms_that_move_A": [["Sn", 1.8], ["Si", 1.67]], "Sn_at_the_top": {"neighbours_A": {"Ni": [2.38, 2.47], "Si": [2.49, 2.67, 2.82, 2.83, 2.93]}, "next_atom_beyond_those_A": 3.25, "Voronoi_volume_A3": 17.3, "Bader_charge_e": 0.54}, "top_over_its_two_ends_eV": {"r²SCAN": [1.51, 0.19]}, "top_over_the_lowest_form_eV": {"r²SCAN": 2.34}}, {"hop": 2, "between_forms": ["C", "B"], "atoms_that_move_A": [["Ni", 2.78]], "Ni_at_the_top": {"neighbours_A": {"Si": [2.19, 2.22, 2.25]}, "next_atom_beyond_those_A": 2.53, "Voronoi_volume_A3": 14.1, "Bader_charge_e": -0.41}, "top_over_its_two_ends_eV": {"r²SCAN": [1.65, 1.7]}, "top_over_the_lowest_form_eV": {"r²SCAN": 2.48}}], "lowest_route_in_any_direction": {"hops_in_a_repeat": 10, "repeat_A": 3.34, "highest_hop": 2, "migration_barrier_eV": {"r²SCAN": 2.48, "PBEsol": 2.46, "RPBE": 2.21}}}], "at_the_boundary": [{"defect": "Sn in place of Ni, with one Ni vacancy", "searched": {"PET-MAD": {"starts": 212, "forms": 344, "paths": 484}, "r²SCAN": {"forms": 41, "paths": 25, "further_tops_looked_at": 5}}, "forms": [{"form": "A", "Sn": {"height_A": 0.15, "neighbours_A": {"Ni": [2.48, 2.71, 2.71, 2.79], "Si": [2.68, 2.68, 2.76, 2.79, 3.08, 3.08]}, "next_atom_beyond_those_A": 3.53, "Voronoi_volume_A3": 17.8, "from_the_nearest_Ni_site_A": 2.0, "Bader_charge_e": 0.51}, "emptiest_Ni_site_before_it_was_emptied": {"height_A": 0.34, "neighbours_A": {"Si": [2.26, 2.31, 2.32, 2.38, 2.42], "Ni": [2.54, 2.58, 2.65, 2.78, 2.82]}, "next_atom_beyond_those_A": 3.23, "Voronoi_volume_A3": 12.2}, "nearest_atom_to_that_site_now_A": 2.0, "Sn_to_that_A": 2.0, "host_atoms_well_off_their_sites": 1, "over_the_lowest_form_eV": {"r²SCAN": 0.0}}, {"form": "B", "Sn": {"height_A": 0.15, "neighbours_A": {"Ni": [2.48, 2.71, 2.71, 2.79], "Si": [2.68, 2.68, 2.76, 2.79, 3.08, 3.08]}, "next_atom_beyond_those_A": 3.53, "Voronoi_volume_A3": 17.8, "from_the_nearest_Ni_site_A": 1.49, "Bader_charge_e": 0.51}, "emptiest_Ni_site_before_it_was_emptied": {"height_A": 0.34, "neighbours_A": {"Si": [2.26, 2.31, 2.32, 2.38, 2.42], "Ni": [2.54, 2.58, 2.65, 2.78, 2.82]}, "next_atom_beyond_those_A": 3.23, "Voronoi_volume_A3": 12.2}, "nearest_atom_to_that_site_now_A": 1.49, "Sn_to_that_A": 1.49, "host_atoms_well_off_their_sites": 2, "over_the_lowest_form_eV": {"r²SCAN": 0.0}}, {"form": "C", "Sn": {"height_A": 0.25, "neighbours_A": {"Ni": [2.43, 2.57, 2.58, 3.04], "Si": [2.73, 2.73, 2.98]}, "next_atom_beyond_those_A": 3.24, "Voronoi_volume_A3": 19.1, "from_the_nearest_Ni_site_A": 2.06, "Bader_charge_e": 0.53}, "emptiest_Ni_site_before_it_was_emptied": {"height_A": 0.34, "neighbours_A": {"Si": [2.26, 2.31, 2.32, 2.38, 2.42], "Ni": [2.54, 2.58, 2.65, 2.78, 2.82]}, "next_atom_beyond_those_A": 3.23, "Voronoi_volume_A3": 12.2}, "nearest_atom_to_that_site_now_A": 2.07, "Sn_to_that_A": 2.07, "host_atoms_well_off_their_sites": 2, "over_the_lowest_form_eV": {"r²SCAN": 0.07}}, {"form": "D", "Sn": {"height_A": 0.1, "neighbours_A": {"Ni": [2.52, 2.53, 2.54, 2.54, 3.06], "Si": [2.72, 2.99, 3.03, 3.08]}, "next_atom_beyond_those_A": 3.32, "Voronoi_volume_A3": 16.9, "from_the_nearest_Ni_site_A": 1.81, "Bader_charge_e": 0.55}, "antisites": ["Sn on Si, 2.2 Å from the empty site"], "atoms_between_sites": ["Si", "Si", "Si", "Si"], "element_of_the_empty_site": "Ni", "emptiest_Ni_site_before_it_was_emptied": {"height_A": 0.34, "neighbours_A": {"Si": [2.26, 2.31, 2.32, 2.38, 2.42], "Ni": [2.54, 2.58, 2.65, 2.78, 2.82]}, "next_atom_beyond_those_A": 3.23, "Voronoi_volume_A3": 12.2}, "nearest_atom_to_that_site_now_A": 1.33, "Sn_to_that_A": 2.79, "host_atoms_well_off_their_sites": 2, "over_the_lowest_form_eV": {"r²SCAN": 0.26}}, {"form": "E", "Sn": {"height_A": 0.12, "neighbours_A": {"Ni": [2.48, 2.6, 2.67, 2.93, 3.06], "Si": [2.58, 2.75, 2.92, 3.02]}, "next_atom_beyond_those_A": 3.2, "Voronoi_volume_A3": 17.6, "from_the_nearest_Ni_site_A": 1.16, "Bader_charge_e": 0.51}, "emptiest_Ni_site_before_it_was_emptied": {"height_A": 1.91, "neighbours_A": {"Si": [2.24, 2.25, 2.29, 2.29, 2.35, 2.35], "Ni": [2.54, 2.54, 2.55]}, "next_atom_beyond_those_A": 3.35, "Voronoi_volume_A3": 10.8}, "nearest_atom_to_that_site_now_A": 1.99, "Sn_to_that_A": 2.79, "host_atoms_well_off_their_sites": 1, "over_the_lowest_form_eV": {"r²SCAN": 0.58}}, {"form": "F", "Sn": {"height_A": 0.39, "neighbours_A": {"Ni": [2.5, 2.55, 2.73, 2.91, 3.06], "Si": [2.62, 2.76, 2.79, 3.07]}, "next_atom_beyond_those_A": 3.22, "Voronoi_volume_A3": 17.2, "from_the_nearest_Ni_site_A": 0.56, "Bader_charge_e": 0.53}, "emptiest_Ni_site_before_it_was_emptied": {"height_A": 0.34, "neighbours_A": {"Si": [2.26, 2.31, 2.32, 2.38, 2.42], "Ni": [2.54, 2.58, 2.65, 2.78, 2.82]}, "next_atom_beyond_those_A": 3.23, "Voronoi_volume_A3": 12.2}, "nearest_atom_to_that_site_now_A": 1.63, "Sn_to_that_A": 4.38, "host_atoms_well_off_their_sites": 5, "over_the_lowest_form_eV": {"r²SCAN": 1.64}}], "main_hops": [{"hop": 1, "between_forms": ["F", "D"], "atoms_that_move_A": [["Si", 1.62], ["Sn", 1.59], ["Ni", 1.56], ["Ni", 1.5], ["Si", 0.89], ["Si", 0.8]], "Sn_at_the_top": {"height_A": 0.43, "neighbours_A": {"Ni": [2.52, 2.54, 2.72, 2.89, 2.95], "Si": [2.6, 2.77, 2.82, 3.0]}, "next_atom_beyond_those_A": 3.24, "Voronoi_volume_A3": 17.0, "Bader_charge_e": 0.51}, "top_over_its_two_ends_eV": {"r²SCAN": [0.18, 1.57]}, "top_over_the_lowest_form_eV": {"r²SCAN": 1.83}}, {"hop": 2, "between_forms": ["E", "B"], "atoms_that_move_A": [["Ni", 3.67], ["Si", 0.99], ["Si", 0.88]], "Ni_at_the_top": {"height_A": 0.32, "neighbours_A": {"Si": [2.1, 2.18, 2.19], "Ni": [2.37, 2.44, 2.5], "Sn": [2.4]}, "next_atom_beyond_those_A": 2.99, "Voronoi_volume_A3": 12.7, "Bader_charge_e": -0.77}, "top_over_its_two_ends_eV": {"r²SCAN": [1.26, 1.84]}, "top_over_the_lowest_form_eV": {"r²SCAN": 1.84}}, {"hop": 3, "between_forms": ["A", "one that isn't listed"], "atoms_that_move_A": [["Ni", 3.68]], "Ni_at_the_top": {"height_A": 0.31, "neighbours_A": {"Si": [2.1, 2.18, 2.19], "Ni": [2.37, 2.45, 2.5], "Sn": [2.4]}, "next_atom_beyond_those_A": 2.97, "Voronoi_volume_A3": 12.7, "Bader_charge_e": -0.76}, "top_over_the_lowest_form_eV": {"r²SCAN": 1.84}}, {"hop": 4, "between_forms": ["A", "one that isn't listed"], "atoms_that_move_A": [["Ni", 3.68]], "Ni_at_the_top": {"height_A": 0.3, "neighbours_A": {"Si": [2.1, 2.18, 2.19], "Ni": [2.37, 2.45, 2.51], "Sn": [2.4]}, "next_atom_beyond_those_A": 2.96, "Voronoi_volume_A3": 12.7, "Bader_charge_e": -0.76}, "top_over_the_lowest_form_eV": {"r²SCAN": 1.84}}], "lowest_route_along_[010]": {"hops_in_a_repeat": 54, "repeat_A": {"[010]": 13.38, "[-101]": 7.56}, "highest_hop": 4, "migration_barrier_eV": {"r²SCAN": 1.84, "PBEsol": 1.86, "RPBE": 1.69}}, "lowest_route_along_[-101]": {"hops_in_a_repeat": 54, "repeat_A": {"[010]": 13.38, "[-101]": 7.56}, "highest_hop": 4, "migration_barrier_eV": {"r²SCAN": 1.84, "PBEsol": 1.86, "RPBE": 1.69}}}], "result": {"in the perfect crystal": {"migration_barrier_eV": {"r²SCAN": 2.48, "PBEsol": 2.46, "RPBE": 2.21}}, "along [010]": {"migration_barrier_eV": {"r²SCAN": 1.84, "PBEsol": 1.86, "RPBE": 1.69}}, "along [-101]": {"migration_barrier_eV": {"r²SCAN": 1.84, "PBEsol": 1.86, "RPBE": 1.69}}, "segregation_energy_eV_negative_if_bound": {"r²SCAN": -2.73, "PBEsol": -2.51, "RPBE": -2.3}, "easiest_top_over_the_lowest_state_in_the_perfect_crystal_eV": {"r²SCAN": -0.88, "PBEsol": -0.65, "RPBE": -0.61}, "easiest_direction_less_the_perfect_crystal_eV": {"r²SCAN": -0.64, "PBEsol": -0.6, "RPBE": -0.51}, "agreement": "The methods agree on the sign. In r²SCAN, PBEsol and RPBE the migration barrier is lower along the boundary. They span 0.13 eV, or 20% of the largest.", "with_the_segregation_energy_counted": {"about": "That difference plus the segregation energy is the change in the activation energy of the flux that this defect carries, while it's dilute and in equilibrium with the perfect crystal. A strongly bound one soon fills its sites, and then gains less. Another defect may carry more.", "easiest_direction_less_the_perfect_crystal_eV": {"r²SCAN": -3.37, "PBEsol": -3.1, "RPBE": -2.82}, "agreement": "The methods agree on the sign. In r²SCAN, PBEsol and RPBE that flux has a lower activation energy along the boundary. They span 0.55 eV, or 16% of the largest."}, "log10_rates": {"about": "The common logarithm of (kT/h) exp(−E/kT), per second, with that migration barrier as E. The prefactor is assumed, and entropies and correlation are left out, so it may be off by a few powers of ten. It's for a defect that is already there.", "at_100_C": {"easiest direction": {"r²SCAN": -12.0, "PBEsol": -12.2, "RPBE": -9.9, "spread": 2.3}, "perfect crystal": {"r²SCAN": -20.6, "PBEsol": -20.3, "RPBE": -17.0, "spread": 3.6}}, "at_400_C": {"easiest direction": {"r²SCAN": -0.6, "PBEsol": -0.8, "RPBE": 0.5, "spread": 1.3}, "perfect crystal": {"r²SCAN": -5.4, "PBEsol": -5.3, "RPBE": -3.4, "spread": 2.0}}}}, "structures": {"of": "Sn in place of Ni, with one Ni vacancy, at the boundary, relaxed in r²SCAN", "cell_A": [[6.6893, 7.5588, 0.0], [-6.6893, 7.5588, 0.0], [0.0, 0.0, 26.6576]], "boundary_at_z_A": 13.33, "symbols": "Si Si Si Si Si Si Si Si Si Si Si Si Si Si Si Si Ni Ni Ni Ni Ni Ni Ni Ni Ni Ni Ni Ni Ni Ni Ni Ni Ni Ni Ni Ni Ni Ni Ni Ni Si Si Si Si Si Si Si Si Si Si Si Si Si Si Si Si Si Si Si Si Si Si Si Si Si Si Si Si Si Si Si Si Si Si Si Si Si Si Si Si Si Si Si Si Si Si Si Si Si Si Si Si Si Si Si Si Si Si Si Si Si Si Si Si Si Si Si Si Si Si Si Si Si Si Si Si Si Si Si Si Si Si Si Si Si Si Si Si Si Si Si Si Si Si Si Si Ni Ni Ni Ni Ni Ni Ni Ni Ni Ni Ni Ni Ni Ni Ni Ni Ni Ni Ni Ni Ni Ni Ni Ni Ni Ni Ni Ni Ni Ni Ni Ni Ni Ni Ni Ni Ni Ni Ni Ni Ni Ni Ni Ni Ni Ni Ni Ni Ni Ni Ni Ni Ni Ni Ni Ni Ni Ni Ni Ni Ni Ni Ni Ni Ni Ni Ni Ni Ni Ni Ni Ni Ni Ni Ni Ni Ni Ni Ni Ni Ni Ni Ni Ni Ni Ni Sn", "lowest_form_A": [[2.51, 5.13, 0.21], [5.85, 4.46, 0.3], [0.84, 1.82, 1.82], [4.18, 1.82, 1.82], [0.84, 5.6, 24.84], [4.18, 5.6, 24.84], [5.85, 0.68, 26.36], [2.51, 1.35, 26.45], [2.51, 12.69, 0.21], [5.85, 12.02, 0.3], [0.84, 9.38, 1.82], [4.18, 9.38, 1.82], [0.84, 13.16, 24.84], [4.18, 13.16, 24.84], [5.85, 8.24, 26.36], [2.51, 8.91, 26.45], [0.57, 6.38, 0.34], [4.44, 6.38, 0.34], [0.96, 4.14, 1.7], [4.05, 4.14, 1.7], [2.51, 0.21, 1.78], [5.85, 0.26, 1.91], [5.85, 4.04, 24.75], [2.51, 3.99, 24.88], [0.96, 0.36, 24.96], [4.05, 0.36, 24.96], [4.44, 2.61, 26.31], [0.57, 2.6, 26.31], [0.57, 13.94, 0.34], [4.44, 13.94, 0.34], [0.96, 11.7, 1.7], [4.05, 11.7, 1.7], [2.51, 7.77, 1.78], [5.85, 7.82, 1.91], [5.85, 11.6, 24.75], [2.51, 11.55, 24.88], [0.96, 7.92, 24.96], [4.05, 7.92, 24.96], [4.44, 10.16, 26.31], [0.57, 10.16, 26.31], [0.83, 6.3, 2.58], [4.18, 6.31, 2.58], [5.85, 4.38, 3.19], [2.51, 4.41, 3.31], [2.51, 1.31, 3.82], [5.85, 1.31, 3.88], [4.18, 5.98, 5.7], [0.83, 5.97, 5.68], [4.18, 2.88, 6.28], [0.84, 2.88, 6.28], [5.86, 0.96, 7.0], [2.5, 0.96, 7.0], [5.84, 5.43, 7.65], [2.52, 5.44, 7.66], [0.86, 2.53, 9.41], [4.18, 2.53, 9.43], [4.18, 7.01, 10.09], [0.76, 7.03, 10.07], [5.86, 5.15, 10.89], [2.51, 5.14, 10.9], [5.87, 2.0, 11.47], [2.49, 2.0, 11.48], [0.78, 6.88, 12.98], [4.18, 7.7, 12.92], [4.18, 2.21, 13.5], [0.85, 3.13, 13.58], [2.42, 5.66, 15.38], [5.94, 5.66, 15.38], [2.48, 1.22, 15.92], [5.88, 1.22, 15.92], [0.84, 3.16, 16.56], [4.18, 3.11, 16.69], [4.18, 6.21, 17.23], [0.81, 6.24, 17.26], [2.5, 1.59, 19.02], [5.86, 1.58, 19.03], [2.5, 4.69, 19.68], [5.86, 4.68, 19.69], [0.83, 6.62, 20.37], [4.18, 6.61, 20.39], [0.83, 2.16, 20.97], [4.18, 2.14, 21.0], [5.86, 5.08, 22.78], [2.5, 5.08, 22.84], [2.51, 0.62, 23.35], [5.85, 0.58, 23.47], [0.83, 2.52, 24.08], [4.18, 2.52, 24.07], [0.83, 13.86, 2.58], [4.18, 13.87, 2.58], [5.86, 11.93, 3.18], [2.51, 11.97, 3.31], [2.51, 8.87, 3.82], [5.85, 8.87, 3.88], [4.18, 13.52, 5.66], [0.84, 13.53, 5.68], [4.18, 10.44, 6.28], [0.83, 10.44, 6.28], [5.85, 8.51, 7.0], [2.51, 8.51, 7.01], [5.87, 12.97, 7.63], [2.49, 12.98, 7.64], [0.81, 10.09, 9.41], [4.18, 10.07, 9.43], [4.18, 14.53, 9.97], [0.9, 14.59, 10.07], [5.87, 12.64, 10.72], [2.49, 12.64, 10.72], [5.88, 9.63, 11.43], [2.48, 9.63, 11.43], [0.89, 14.44, 12.98], [4.18, 13.86, 13.12], [4.18, 10.43, 13.5], [0.83, 10.69, 13.58], [2.51, 13.29, 15.14], [5.85, 13.28, 15.14], [2.52, 8.79, 15.9], [5.84, 8.8, 15.9], [0.83, 10.72, 16.55], [4.18, 10.68, 16.62], [4.18, 13.8, 17.16], [0.86, 13.8, 17.26], [2.51, 9.16, 19.01], [5.85, 9.15, 19.02], [2.51, 12.24, 19.63], [5.85, 12.24, 19.63], [0.84, 14.17, 20.37], [4.18, 14.17, 20.37], [0.84, 9.71, 20.97], [4.18, 9.71, 20.98], [5.84, 12.63, 22.78], [2.51, 12.63, 22.84], [2.51, 8.18, 23.35], [5.85, 8.14, 23.47], [0.84, 10.08, 24.08], [4.18, 10.08, 24.08], [0.83, 2.88, 4.01], [4.18, 2.88, 4.02], [2.51, 6.62, 4.13], [5.85, 6.58, 4.14], [4.18, 0.67, 5.44], [0.84, 0.67, 5.44], [5.85, 4.39, 5.5], [2.51, 4.39, 5.54], [4.18, 7.02, 7.81], [0.83, 7.01, 7.8], [5.84, 3.17, 7.84], [2.51, 3.17, 7.85], [0.88, 4.82, 9.19], [4.18, 4.81, 9.23], [5.84, 0.96, 9.26], [2.52, 0.96, 9.26], [0.87, 3.61, 11.4], [4.19, 3.55, 11.45], [5.91, 7.36, 11.52], [2.45, 7.36, 11.52], [6.15, 1.19, 13.67], [2.21, 1.19, 13.67], [5.73, 3.4, 15.05], [2.63, 3.4, 15.05], [4.18, 7.21, 15.14], [0.86, 7.26, 15.2], [5.87, 4.64, 17.43], [2.49, 4.64, 17.43], [4.18, 0.92, 17.47], [0.82, 0.95, 17.46], [2.51, 6.89, 18.82], [5.85, 6.88, 18.82], [0.84, 3.17, 18.85], [4.18, 3.18, 18.9], [2.5, 0.57, 21.12], [5.86, 0.57, 21.17], [0.82, 4.42, 21.22], [4.18, 4.41, 21.23], [5.86, 2.79, 22.52], [2.5, 2.82, 22.53], [0.83, 6.64, 22.64], [4.18, 6.64, 22.64], [0.83, 10.44, 4.01], [4.18, 10.44, 4.01], [2.5, 14.18, 4.12], [5.85, 14.14, 4.13], [4.17, 8.23, 5.44], [0.84, 8.23, 5.44], [5.86, 11.94, 5.49], [2.5, 11.94, 5.53], [4.18, 14.56, 7.75], [0.83, 14.57, 7.8], [5.86, 10.72, 7.84], [2.5, 10.72, 7.85], [0.8, 12.38, 9.19], [4.18, 12.34, 9.16], [5.87, 8.53, 9.26], [2.5, 8.53, 9.26], [0.8, 11.17, 11.4], [4.18, 11.19, 11.43], [5.68, 14.82, 11.61], [2.68, 14.82, 11.61], [2.33, 12.5, 12.96], [6.03, 12.5, 12.96], [6.06, 8.77, 13.64], [2.3, 8.77, 13.64], [5.78, 10.98, 15.05], [2.58, 10.98, 15.05], [4.18, 14.91, 15.12], [0.8, 14.82, 15.2], [5.84, 12.23, 17.36], [2.52, 12.23, 17.36], [4.18, 8.49, 17.47], [0.86, 8.51, 17.46], [2.52, 14.45, 18.79], [5.84, 14.44, 18.8], [0.83, 10.73, 18.85], [4.18, 10.74, 18.87], [2.51, 8.13, 21.12], [5.86, 8.13, 21.16], [0.86, 11.97, 21.22], [4.18, 11.97, 21.21], [5.85, 10.34, 22.52], [2.51, 10.38, 22.53], [0.84, 14.2, 22.64], [4.18, 14.2, 22.64], [4.18, 4.97, 13.48]], "top_of_the_easiest_route_A": [[2.51, 5.13, 0.21], [5.85, 4.46, 0.3], [0.84, 1.82, 1.82], [4.18, 1.82, 1.82], [0.84, 5.6, 24.84], [4.18, 5.6, 24.84], [5.85, 0.68, 26.36], [2.51, 1.35, 26.45], [2.51, 12.69, 0.21], [5.85, 12.02, 0.3], [0.84, 9.38, 1.82], [4.18, 9.38, 1.82], [0.84, 13.16, 24.84], [4.18, 13.16, 24.84], [5.85, 8.24, 26.36], [2.51, 8.91, 26.45], [0.57, 6.38, 0.34], [4.44, 6.38, 0.34], [0.96, 4.14, 1.7], [4.05, 4.14, 1.7], [2.51, 0.21, 1.78], [5.85, 0.26, 1.91], [5.85, 4.04, 24.75], [2.51, 3.99, 24.88], [0.96, 0.36, 24.96], [4.05, 0.36, 24.96], [4.44, 2.61, 26.31], [0.57, 2.6, 26.31], [0.57, 13.94, 0.34], [4.44, 13.94, 0.34], [0.96, 11.7, 1.7], [4.05, 11.7, 1.7], [2.51, 7.77, 1.78], [5.85, 7.82, 1.91], [5.85, 11.6, 24.75], [2.51, 11.55, 24.88], [0.96, 7.92, 24.96], [4.05, 7.92, 24.96], [4.44, 10.16, 26.31], [0.57, 10.16, 26.31], [0.84, 6.31, 2.58], [4.18, 6.31, 2.58], [5.85, 4.38, 3.19], [2.51, 4.42, 3.31], [2.51, 1.32, 3.82], [5.86, 1.31, 3.87], [4.19, 5.99, 5.69], [0.84, 5.98, 5.68], [4.19, 2.88, 6.27], [0.84, 2.89, 6.27], [5.87, 0.96, 7.0], [2.51, 0.97, 6.99], [5.84, 5.45, 7.63], [2.54, 5.44, 7.66], [0.87, 2.55, 9.4], [4.2, 2.54, 9.4], [4.18, 7.04, 10.06], [0.79, 7.04, 10.09], [5.85, 5.19, 10.97], [2.55, 5.16, 10.85], [5.88, 2.0, 11.48], [2.51, 2.02, 11.45], [0.79, 6.91, 12.98], [4.14, 7.88, 13.03], [4.21, 2.27, 13.48], [0.88, 3.17, 13.57], [2.45, 5.68, 15.47], [5.92, 5.53, 15.5], [2.47, 1.18, 15.93], [5.88, 1.17, 15.95], [0.84, 3.15, 16.57], [4.17, 3.06, 16.72], [4.15, 6.26, 17.14], [0.79, 6.2, 17.28], [2.49, 1.58, 19.03], [5.85, 1.57, 19.04], [2.5, 4.68, 19.7], [5.85, 4.67, 19.72], [0.82, 6.61, 20.37], [4.18, 6.6, 20.39], [0.82, 2.15, 20.98], [4.18, 2.13, 21.01], [5.86, 5.07, 22.78], [2.5, 5.07, 22.84], [2.5, 0.62, 23.35], [5.85, 0.58, 23.48], [0.83, 2.52, 24.08], [4.18, 2.52, 24.07], [0.83, 13.87, 2.58], [4.18, 13.87, 2.58], [5.86, 11.94, 3.18], [2.51, 11.98, 3.31], [2.51, 8.88, 3.82], [5.85, 8.88, 3.87], [4.19, 13.52, 5.66], [0.84, 13.54, 5.68], [4.19, 10.45, 6.27], [0.83, 10.45, 6.27], [5.86, 8.52, 6.99], [2.51, 8.53, 7.0], [5.88, 12.98, 7.62], [2.49, 12.99, 7.64], [0.82, 10.12, 9.41], [4.18, 10.09, 9.42], [4.21, 14.54, 9.95], [0.91, 14.61, 10.08], [5.88, 12.65, 10.71], [2.49, 12.66, 10.71], [5.88, 9.69, 11.39], [2.47, 9.66, 11.41], [1.02, 14.52, 12.94], [4.21, 13.88, 13.13], [4.17, 10.49, 13.52], [0.77, 10.76, 13.6], [2.5, 13.28, 15.14], [5.87, 13.28, 15.15], [2.53, 8.75, 15.87], [5.84, 8.77, 15.87], [0.82, 10.69, 16.57], [4.17, 10.65, 16.59], [4.17, 13.77, 17.16], [0.86, 13.76, 17.28], [2.51, 9.14, 19.02], [5.84, 9.13, 19.04], [2.51, 12.23, 19.63], [5.84, 12.22, 19.64], [0.83, 14.16, 20.37], [4.17, 14.16, 20.38], [0.84, 9.7, 20.98], [4.18, 9.7, 20.98], [5.84, 12.63, 22.78], [2.51, 12.63, 22.84], [2.51, 8.17, 23.35], [5.85, 8.14, 23.47], [0.84, 10.08, 24.08], [4.18, 10.08, 24.08], [0.84, 2.88, 4.01], [4.19, 2.88, 4.01], [2.51, 6.62, 4.13], [5.85, 6.59, 4.13], [4.19, 0.68, 5.44], [0.84, 0.68, 5.43], [5.85, 4.4, 5.5], [2.52, 4.4, 5.54], [4.18, 7.03, 7.8], [0.85, 7.02, 7.8], [5.86, 3.18, 7.84], [2.52, 3.18, 7.84], [0.88, 4.84, 9.18], [4.22, 4.83, 9.22], [5.87, 0.97, 9.25], [2.53, 0.97, 9.24], [0.9, 3.64, 11.38], [4.2, 3.55, 11.41], [5.89, 7.44, 11.48], [2.49, 7.37, 11.55], [6.15, 1.18, 13.69], [2.25, 1.22, 13.67], [5.7, 3.32, 15.09], [2.62, 3.38, 15.09], [5.69, 6.47, 13.63], [0.89, 7.24, 15.22], [5.83, 4.6, 17.48], [2.49, 4.6, 17.46], [4.16, 0.88, 17.49], [0.81, 0.93, 17.47], [2.52, 6.87, 18.82], [5.83, 6.87, 18.82], [0.82, 3.15, 18.86], [4.17, 3.16, 18.92], [2.49, 0.55, 21.13], [5.86, 0.56, 21.17], [0.82, 4.41, 21.22], [4.17, 4.4, 21.25], [5.86, 2.78, 22.53], [2.5, 2.82, 22.53], [0.82, 6.63, 22.64], [4.18, 6.63, 22.65], [0.83, 10.44, 4.01], [4.18, 10.44, 4.01], [2.51, 14.18, 4.12], [5.86, 14.14, 4.13], [4.18, 8.24, 5.43], [0.85, 8.24, 5.44], [5.86, 11.95, 5.48], [2.51, 11.95, 5.53], [4.19, 14.57, 7.74], [0.84, 14.58, 7.79], [5.86, 10.73, 7.83], [2.51, 10.74, 7.84], [0.78, 12.41, 9.2], [4.19, 12.35, 9.15], [5.87, 8.56, 9.24], [2.49, 8.55, 9.25], [0.78, 11.2, 11.4], [4.18, 11.21, 11.42], [5.69, 14.83, 11.6], [2.73, 14.84, 11.58], [2.39, 12.5, 12.96], [6.07, 12.52, 12.96], [6.13, 8.88, 13.61], [2.2, 8.82, 13.62], [5.81, 10.98, 15.05], [2.54, 10.98, 15.05], [4.19, 14.89, 15.14], [0.79, 14.8, 15.21], [5.81, 12.2, 17.36], [2.53, 12.2, 17.36], [4.19, 8.49, 17.43], [0.86, 8.48, 17.48], [2.51, 14.43, 18.8], [5.83, 14.43, 18.81], [0.83, 10.71, 18.86], [4.18, 10.71, 18.85], [2.51, 8.12, 21.12], [5.85, 8.12, 21.17], [0.86, 11.97, 21.22], [4.17, 11.96, 21.21], [5.84, 10.34, 22.52], [2.51, 10.37, 22.53], [0.83, 14.19, 22.64], [4.18, 14.2, 22.64], [3.85, 4.95, 13.4]]}, "notes_on_the_results": {"doubts": ["For Sn in place of Ni, with one Ni vacancy, at the boundary: its route along [010] passes a form with an atom on another element's site, and such routes weren't sought systematically.", "For Sn in place of Ni, with one Ni vacancy, at the boundary: its route along [-101] passes a form with an atom on another element's site, and such routes weren't sought systematically.", "For Sn in place of Ni, with one Ni vacancy, in the perfect crystal: its lowest form has an atom on another element's site, and might come apart. Such forms weren't sought systematically, so other cells may have one that was missed. In r²SCAN, at the relaxations' settings, it lies 0.79 eV under the lowest relaxed form with none, from which its barriers would be that much lower. Its routes don't pass that form, so its barriers assume equilibrium between the forms, and leaving it may take more."]}, "run_times": ["search for forms and paths on the learned potential PET-MAD, 2 runs (223 atoms): 35 to 19,273 s each on 16 vCPUs (AMD EPYC 9755, Intel Xeon 6975P-C).", "r²SCAN relaxations of forms, paths and saddles in the DFT code, 20 runs (223 atoms): 15 to 230 s each on one H100.", "force constants on the learned potential PET-MAD, from which DFT's optimiser starts, 19 runs (223 atoms): 83 to 744 s each on 8 vCPUs (AMD EPYC 9755).", "search for forms and paths on the learned potential PET-MAD, 15 runs (95 to 223 atoms): 2 to 1,284 s each on 8 vCPUs (AMD EPYC, AMD EPYC 9755, Intel Xeon).", "r²SCAN single point, with a search for lower electronic states, in the DFT code, 10 runs (223 atoms): 54 to 62 s each on one H100.", "PBEsol stresses of the perfect crystal, for its lattice, in the DFT code (8 atoms): 54 s on 16 vCPUs (AMD EPYC).", "PBEsol single point, with a search for lower electronic states, in the DFT code, 4 runs (223 atoms): 27 to 35 s each on one H100.", "RPBE stresses of the perfect crystal, for its lattice, in the DFT code (8 atoms): 49 s on 16 vCPUs (AMD EPYC).", "RPBE single point, with a search for lower electronic states, in the DFT code, 4 runs (223 atoms): 28 to 44 s each on one H100.", "r²SCAN single point, with a search for lower electronic states, in the DFT code (224 atoms): 55 s on one H200.", "PBEsol single point, with a search for lower electronic states, in the DFT code (224 atoms): 27 s on one H200.", "RPBE single point, with a search for lower electronic states, in the DFT code (224 atoms): 39 s on one H200.", "r²SCAN relaxations of forms, paths and saddles in the DFT code, 8 runs (95 atoms): 90 to 644 s each on 8 vCPUs (AMD EPYC 9755).", "r²SCAN single point, with a search for lower electronic states, in the DFT code, 7 runs (95 to 96 atoms): 413 to 715 s each on 8 vCPUs (AMD EPYC, AMD EPYC 9755).", "PBEsol single point, with a search for lower electronic states, in the DFT code, 3 runs (95 to 96 atoms): 172 to 250 s each on 8 vCPUs (AMD EPYC, AMD EPYC 9755).", "RPBE single point, with a search for lower electronic states, in the DFT code, 3 runs (95 to 96 atoms): 156 to 308 s each on 8 vCPUs (AMD EPYC, AMD EPYC 9755)."]}